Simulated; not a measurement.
{"subject": "a clean grain boundary", "material": "Os (hcp)", "boundary": "(22-41)[1-100] symmetric tilt boundary", "method": "Plane-wave PAW DFT in our DFT code, at 0 K, without vibrations or spin–orbit coupling. The cell is a periodic bicrystal of 72 atoms, with two equivalent boundaries about 12 Å apart. r²SCAN relaxed its atoms (to 0.01 eV/Å, from a shaken start in place of the program's test for saddles) and its third vector, with the other two held at r²SCAN's bulk lattice. The boundary's energy is the bicrystal's excess over the perfect crystal, on the same k-points in the plane. The work of separation is the energy to part one boundary into two faces in the same repeat, so it has no plastic work and no larger reconstruction. The faces are as the cut leaves them, and may keep part of the boundary. r²SCAN relaxed the faces on a coarser mesh, and their energy is on the bicrystal's. The values in PBEsol and RPBE are single points on r²SCAN's structures, scaled evenly to each method's own bulk volume. The bicrystal's mesh has 80 k-points, a Gaussian smearing of 0.15 eV is extrapolated to none, and the smooth cutoff's middle is 540 eV in r²SCAN, 450 eV in PBEsol and 450 eV in RPBE. The search for lower electronic states was on for these energies.", "search": "Potentials only proposed the structures. 941 trials, many with annealing, varied the grains' slide and the boundary's number of atoms, in repeats of up to 2 coincidence cells. Most ran on the learned potential NEP89, and the learned potential PET-MAD ranked the best. The first two searches, which were independent, ended on the same energy. r²SCAN relaxed 5 candidates, and this is the lowest that ended soundly, or the simplest within 0.003 J/m² plus 0.7% of it. The cut is the weakest that the potential found among 68 flat and wavy ones, with the two weakest compared in r²SCAN.", "lab_check": "This sort missed its lab check, of clean boundaries in metals. The median of three of our higher-energy boundaries stood for a polycrystal. The energies were measured hot, and ours are at 0 K. Works of separation are unchecked.", "our_tests": "These are of samples from all our crystals. Of 62 boundaries searched again, about three times as long and from other seeds, 4 fell by 3 to 5% in energy and no other by over 1%. In 30, grains 1.7 times as thick changed the energy by 1.3% on average (at most 6.5%), and the excess volume by 0.03 Å (10% of its mean). Relaxing 13 again, with no symmetry and the program's own tolerances and test for saddles, left 12 within 0.5%, while one grain of the other transformed. On six, VASP's r²SCAN was within 3% of our DFT code's in the work of separation, and in the energy within 4%, or 0.003 J/m² for a twin of 0.02.", "geometry": {"relation": "The upper grain is the lower one turned by 180° about the boundary's normal.", "disorientation_deg": 18, "lower_grain's_directions": {"x": "[1-100]", "y": "[1 1 -2 -12]"}, "r²SCAN_lattice_constants_A": [2.738, 2.738, 4.318], "in_series": ["symmetric tilt about [1-100], at 162° (the tilt angle, which is 0° on (0001))", "twins by 180° about the boundary's normal"]}, "boundary_energy_J_m2": {"r²SCAN": 2.394, "PBEsol": 2.472, "RPBE": 2.196}, "work_of_separation_J_m2": {"r²SCAN": 6.37, "PBEsol": 6.69, "RPBE": 5.46}, "agreement": "The methods agree on the sign of the boundary's energy, and span 12% of r²SCAN's value. The methods agree on the sign of the work of separation, and span 19% of r²SCAN's value.", "r²SCAN_plain_faces": {"about": "r²SCAN relaxed the perfect crystal's slab, 14 Å thick or more and in its smallest repeat, at the flat cut on this plane that the potential found weakest. Where the grains' planes differ, it's the mean of their two slabs. The work to those faces is the work of that cleaving less the boundary's energy.", "work_of_cleaving_the_perfect_crystal_J_m2": 8.75, "work_of_separation_to_those_faces_J_m2": 6.36}, "r²SCAN_form": {"about": "A bond joins atoms within 3.28 Å. An atom is disturbed if its nearest shells, of twelve or more atoms, lie, as a root mean square, over a tenth of the shortest bond from their places in either grain. A hole's radius is the distance from its middle to the nearest nucleus. Counts are for one boundary.", "excess_volume_A3_per_A2": 0.29, "repeat_in_coincidence_cells": 1, "repeat's_area_A2": 41.5, "the_boundary's_plane_is": "a glide plane", "disturbed_atoms_per_nm2": 28.9, "net_bonds_missing_per_nm2": 16.9, "bonds_cut_in_separation_per_nm2": 43.4, "shortest_distances_A": {"bicrystal": {"Os–Os": 2.47}, "bulk": {"Os–Os": 2.68}}, "roomiest_hole's_radius_A": {"bicrystal": 2.1, "bulk": 1.91}}, "r²SCAN_sites": {"about": "The 9 most disturbed of the boundary's unlike sites, and then the bulk's.", "columns": ["element", "height_over_the_boundary_A", "in_each_repeat", "bonds", "shortest_bond_A", "mean_bond_A", "voronoi_volume_A3", "bader_charge_e"], "rows": [["Os", 0.59, 2, 10, 2.47, 2.62, 14.1, -0.03], ["Os", 1.23, 2, 9, 2.59, 2.74, 17.1, -0.02], ["Os", 1.87, 2, 11, 2.47, 2.65, 13.8, -0.02], ["Os", 0.7, 2, 12, 2.66, 2.8, 15.7, -0.04], ["Os", 2.6, 2, 11, 2.64, 2.72, 15.2, 0.03], ["Os", 0.69, 2, 12, 2.62, 2.7, 13.9, 0.01], ["Os", 2.03, 2, 12, 2.6, 2.7, 14.0, 0.02], ["Os", 2.24, 2, 12, 2.62, 2.74, 14.5, 0.0], ["Os", 3.14, 2, 12, 2.57, 2.7, 13.8, -0.02], ["Os", "bulk", null, 12, 2.68, 2.71, 14.0, 0.0]]}, "r²SCAN_other_forms": [{"repeat_in_coincidence_cells": 2, "boundary_energy_J_m2": 2.509, "excess_volume_A3_per_A2": 0.32}, {"repeat_in_coincidence_cells": 2, "boundary_energy_J_m2": 2.535, "excess_volume_A3_per_A2": 0.29}], "r²SCAN_structure": {"about": "The relaxed bicrystal, in Cartesian Å. One boundary lies at z = 12.45, and the other at about 0.", "cell": [[4.742, 0.0, 0.0], [-2.371, 8.743, 0.0], [0.0, 0.0, 24.91]], "atoms": ["Os 2.83 2.42 0.59", "Os 4.35 0.27 0.69", "Os 0.35 6.83 0.70", "Os 1.93 4.76 1.23", "Os 0.43 2.55 1.87", "Os 1.99 0.41 2.03", "Os 2.76 7.04 2.24", "Os -0.41 4.94 2.60", "Os 2.80 2.80 3.14", "Os 4.35 0.61 3.40", "Os 0.39 7.25 3.63", "Os 1.97 5.14 3.96", "Os 0.41 2.99 4.45", "Os 1.98 0.85 4.74", "Os -1.98 7.46 5.00", "Os -0.40 5.33 5.32", "Os 2.77 3.20 5.76", "Os 4.35 1.07 6.10", "Os 0.39 7.67 6.35", "Os 1.97 5.54 6.69", "Os 0.40 3.41 7.14", "Os 1.98 1.29 7.45", "Os -1.98 7.89 7.71", "Os -0.41 5.75 8.01", "Os 2.77 3.61 8.49", "Os -0.39 1.49 8.83", "Os 0.39 8.13 9.05", "Os 1.94 5.94 9.32", "Os 0.41 3.80 9.86", "Os 1.99 1.70 10.22", "Os -1.99 8.34 10.42", "Os -0.43 6.20 10.58", "Os 2.82 3.98 11.23", "Os -0.35 1.91 11.75", "Os 0.40 8.47 11.76", "Os 1.91 6.33 11.86", "Os -0.46 6.33 13.05", "Os -1.97 8.47 13.15", "Os 2.02 1.91 13.16", "Os 0.45 3.98 13.68", "Os 1.94 6.20 14.33", "Os 0.38 8.34 14.49", "Os -0.38 1.70 14.69", "Os 2.78 3.80 15.05", "Os -0.43 5.94 15.59", "Os -1.98 8.13 15.86", "Os 1.99 1.49 16.08", "Os 0.40 3.61 16.42", "Os 1.96 5.75 16.90", "Os 0.39 7.89 17.19", "Os 4.35 1.29 17.46", "Os 2.77 3.41 17.77", "Os -0.40 5.54 18.22", "Os -1.98 7.67 18.56", "Os 1.98 1.07 18.81", "Os 0.40 3.20 19.15", "Os 1.97 5.33 19.59", "Os 0.39 7.46 19.91", "Os 4.35 0.85 20.17", "Os 2.78 2.99 20.46", "Os -0.40 5.14 20.95", "Os 2.76 7.25 21.28", "Os 1.98 0.61 21.51", "Os 0.43 2.80 21.77", "Os 1.96 4.94 22.31", "Os 0.38 7.04 22.67", "Os 4.36 0.41 22.88", "Os 2.80 2.55 23.04", "Os -0.45 4.76 23.68", "Os 2.72 6.83 24.21", "Os 1.97 0.27 24.22", "Os 0.46 2.42 24.32"]}, "run_times": ["search for the boundary's low forms, on the learned potential NEP89 (in LAMMPS) and the learned potential PET-MAD, 2 runs: 247 to 329 s each on 16 vCPUs (Intel Xeon).", "r²SCAN relaxation of the bulk, in our DFT code (2 atoms): 34 s on 16 vCPUs (AMD EPYC).", "r²SCAN relaxation of one form of the boundary, with single points of it and of the perfect crystal, in our DFT code, 5 runs (72 to 146 atoms): 21 to 41 s each on one H100.", "r²SCAN single points of the bicrystal and the perfect crystal, in our DFT code, 3 runs (72 to 146 atoms): 73 to 107 s each on one H100.", "search for the weakest cut, on the learned potential PET-MAD (72 atoms): 41 s on 16 vCPUs (Intel Xeon).", "r²SCAN relaxation and single point of the cleaved cell, in our DFT code, 2 runs (72 atoms): 66 to 175 s each on one H100.", "PBEsol relaxation of the bulk, in our DFT code (2 atoms): 21 s on 16 vCPUs (AMD EPYC).", "PBEsol single points of the bicrystal and the perfect crystal, in our DFT code (72 atoms): 921 s on 16 vCPUs (Intel Xeon).", "PBEsol single point of the cleaved cell, in our DFT code (72 atoms): 3,902 s on 16 vCPUs (Intel Xeon).", "RPBE relaxation of the bulk, in our DFT code (2 atoms): 18 s on 16 vCPUs (AMD EPYC).", "RPBE single points of the bicrystal and the perfect crystal, in our DFT code (72 atoms): 980 s on 16 vCPUs (Intel Xeon).", "RPBE single point of the cleaved cell, in our DFT code (72 atoms): 3,292 s on 16 vCPUs (Intel Xeon).", "search for the perfect crystal's weakest flat cut, on the learned potential PET-MAD (42 atoms): 25 s on 8 vCPUs (AMD EPYC).", "r²SCAN relaxation and single point of the cleaved cell, in our DFT code (42 atoms): 2,590 s on 16 vCPUs (Intel Xeon)."]}